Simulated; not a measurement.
{"formula": "CrHfTiO6", "space_group": "P4_2nm", "property": "effective masses", "method": {"name": "r²SCAN+U without spin–orbit coupling or phonons, as the bare bands' conductivity masses, averaged over each edge's carriers at 300 K", "program": "The DFT code and BoltzTraP2 26.3.1"}, "notes": ["A carrier's mass is the harmonic mean over directions.", "The distance to the next band is the least at one k-point, among the states within 0.1 eV of the edge.", "A density-of-states mass is that of one band with both spins which would hold as many carriers.", "The moments are held in their order, which a real crystal may have lost at 300 K. Another order, even of nearly the same energy, can halve or double a heavy mass.", "These masses can depend strongly on the U, and with the same U two codes differed by a quarter in one of our tests. Real carriers in such a crystal may hop as small polarons, which are left out.", "Coordinates of k are in the reciprocal axes of the conventional cell.", "The remaining notes are on the crystal's structure and ground state.", "r²SCAN+U can choose the wrong magnetic order, or give one to a crystal that really has none."], "caution": "Some of these results are doubtful; see the notes after them.", "structure": {"cell": {"a": 4.616, "c": 9.126}, "sites": [["Cr", "2a", 0, 0, 0], ["Hf", "2a", 0, 0, 0.3308], ["Ti", "2a", 0, 0, 0.6694], ["O", "4c", 0.1859, 0.1859, 0.8353], ["O", "4c", 0.2013, 0.2013, 0.1562], ["O", "4c", 0.2083, 0.2083, 0.506]], "relaxed_in": "r²SCAN+U (U = 1 eV on Cr and 1.4 eV on Ti)", "starting_structure": "a calculated one from the Alexandria database"}, "values": {"electron_mass_mₑ": 4.6, "electron_masses_by_direction_mₑ": {"in the ab plane": 5.3, "along c": 3.5}, "electron_density_of_states_mass_mₑ": 6.5, "effective_density_of_conduction_states_at_300_K_per_cm3": 4.2e+20, "conduction_bottom_at": "near k = (0.18, 0.13, 0)", "distance_to_the_next_conduction_band_of_its_spin_eV": 0.0, "distance_to_the_conduction_bottom_of_the_other_spin_eV": 1.71, "hole_mass_mₑ": 1.9, "hole_masses_by_direction_mₑ": {"in the ab plane": 1.7, "along c": 2.4}, "hole_density_of_states_mass_mₑ": 1.5, "effective_density_of_valence_states_at_300_K_per_cm3": 4.7e+19, "valence_top_at": "Z", "distance_to_the_next_valence_band_of_its_spin_eV": 0.0, "distance_to_the_valence_top_of_the_other_spin_eV": 0.2}, "ground_state": {"method": "r²SCAN+U", "program": "dft", "energy_above_hull_meV_per_atom": 90, "magnetic_order": "ferromagnetic"}, "notes_on_the_results": {"notes": ["Two bands of one spin meet at the valence top, to within 5 meV.", "HSE06 puts the valence top at Γ, so the holes' masses may differ from these.", "The gap of these bands, 0.46 eV, is well under HSE06's, 1.72, but HSE06 can overstate the gaps of such compounds, so either may be the nearer.", "The real crystal may be a metal, without these band edges.", "The remaining notes are on the crystal's structure and ground state.", "In our tests on oxides of tetravalent or pentavalent Cr, so narrow a gap in r²SCAN with a U was typically a quarter of HSE06's. So it may be several times too narrow, though the only one that we could set against measurement was too wide."], "on_the_method": {"known_error": "We have no test on magnets or on bands as narrow as its electrons', whose masses depend strongly on the functional and the U, and whose real carriers often hop as small polarons."}}, "run_times": {"this_property": ["r²SCAN+U single point with band energies, 5 runs (18 atoms, 196 k-points, spin-polarised): from 21 s (bands at 40 k-points) to 66 s (bands at 320 k-points) on 16 vCPUs (AMD EPYC), summing to 4.0 min.", "r²SCAN+U single point with band energies (18 atoms, 196 k-points, bands at 1 k-point, spin-polarised): 31 s on 4 vCPUs (AMD EPYC).", "BoltzTraP2, band interpolation and Boltzmann transport (18 atoms, 8 bands, 413 irreducible k-points): 7 s on 4 vCPUs (AMD EPYC).", "Together these used 67 vCPU-minutes."]}}